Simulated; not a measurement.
{"formula": "BaGeS3", "space_group": "P2_1/c", "property": "refractive index and optical absorption", "method": {"name": "r²SCAN+rVV10 by independent particles, moved to HSE06's gap, without excitons, local fields, phonons or spin–orbit coupling", "program": "dft", "known_error": "In our tests on 54 crystals with direct gaps over 1.2 eV, it missed the refractive index measured below the gap by 3% on average, while Abbe numbers were about a quarter too high, and absorption near the edge was often only half the measured."}, "notes": ["The onsets share the error of HSE06's gap. In our tests on 150 semiconductors to which it gave 1 to 4 eV, HSE06 missed the measured gap by 0.3 eV on average, and was up to about 1 eV too narrow in ionic ones.", "The remaining notes are on the crystal's structure and ground state.", "A crystal with this formula and space group has been made, but this one began from another, predicted structure, and needn't have the same arrangement of atoms.", "The gap in r²SCAN+rVV10 is typically 20 to 30% too narrow, by our tests."], "values": {"refractive_index_at_long_wavelengths": 2.29, "electronic_permittivity": 5.23, "refractive_index_at_589_nm": 2.4, "refractive_index_at_589_nm_by_polarisation": {"at 27° from c": 2.32, "at 43° from a": 2.42, "along b": 2.46}, "birefringence_at_long_wavelengths": 0.11, "birefringence_at_589_nm": 0.136, "abbe_number": null, "onset_of_direct_absorption_at_1_per_μm_eV": 2.93, "onset_above_band_gap_eV": 0.31, "onset_of_direct_absorption_at_10_per_μm_eV": 3.8, "direct_absorption_at_589_nm_per_μm": 0, "efficiency_of_an_ideal_solar_cell_0.5_μm_thick_by_direct_absorption_percent": 5.8}, "structure": {"cell": {"a": 7.46, "b": 10.92, "c": 6.703, "beta": 105.8}, "sites": [["Ba", "4e", 0.1849, 0.0826, 0.3262], ["Ge", "4e", 0.301, 0.694, 0.4599], ["S", "4e", 0.0585, 0.6866, 0.8859], ["S", "4e", 0.2358, 0.5042, 0.3892], ["S", "4e", 0.4962, 0.7209, 0.7889]], "relaxed_in": "r²SCAN+rVV10", "starting_structure": "a calculated one from the Open Quantum Materials Database"}, "ground_state": {"method": "r²SCAN+rVV10", "program": "dft", "energy_above_hull_meV_per_atom": 34, "magnetic_order": "none"}, "notes_on_the_results": {"notes": ["Every transition is moved up by 0.67 eV, which makes the least direct gap 2.62 eV, as in HSE06. That is also its band gap.", "The transition across r²SCAN+rVV10's least direct gap, at Γ, is weak: its Kane energy 2|p|²/m is 0.35 eV, as a mean over polarisations. That is summed over the 2 transitions within about 0.03 eV of the lowest. The first transition at that point whose mean Kane energy is 1 eV or more lies 1.12 eV higher.", "Direct absorption that is under 1 per μm, but can still matter in a thick piece, begins at the least direct gap of 2.62 eV.", "Some polarisation reaches 1 per μm at 2.73 eV, and at 3.04 eV all of them do, a spread of 0.31 eV. The first polarisation lies at 47° from a and the last at 8° from c, 66° apart.", "Up to 10 eV, the mean ε₂, smoothed by 0.1 eV, has a peak of 9.0 at 6.7 eV.", "The mean index rises by 0.1028 from 656 to 486 nm, for an Abbe number of 13.6, which doesn't count, since the crystal absorbs at or near those wavelengths.", "Sunlight (AM1.5G) offers 4.8 mA/cm² above the band gap of 2.62 eV, of which a film 500 nm thick on a mirror, with no reflection at its front, absorbs 2.8. With only the radiative loss of a perfect absorber with that gap, a film's efficiency would be 5.8%.", "The remaining notes are on the crystal's structure and ground state.", "The crystal lies 34 meV per atom above another structure of this formula, one from the Materials Project in space group P2_1/c too but with its atoms arranged differently."]}, "run_times": {"this_property": ["HSE06 single point with band energies (20 atoms, 24 k-points, bands at 2 k-points): 29 s on 32 vCPUs (AMD EPYC).", "r²SCAN+rVV10 single point with independent-particle optics (20 atoms, 40 k-points, 199 bands, k·p interpolation between the k-points): 40 s on 16 vCPUs (AMD EPYC).", "r²SCAN+rVV10 single point with independent-particle optics (20 atoms, 40 k-points, 1 k-point for the optics, 56 empty bands): 19 s on 16 vCPUs (AMD EPYC).", "Together these used 31 vCPU-minutes."]}}